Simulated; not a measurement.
{"material": "amorphous Al₂Be₂O₅ on 4H-SiC", "family": "amorphous insulators on GaN and silicon carbide", "design": {"channel": "4H-SiC", "host": "Al", "guest": "Be", "share": 0.5, "nitrogen": 0}, "what": "one cell of amorphous Al₂Be₂O₅", "formula": "Al30Be30O75", "method": "Quenched from the melt with the learned potential PET-MAD, which also gave the vibrations, and relaxed with its cell in r²SCAN (our DFT code). The gap with vibrations is from one snapshot, so its difference from the gap at rest is noisy. A gap is at Γ. It passes over one filled level for every 20 anions, and up to as many empty ones that are spread over fewer than ten atoms. The optical permittivity is from r²SCAN in VASP.", "check_against_measurements": {"summary": "Barriers for holes were compared with 18 photoemission values from three groups, mostly of simple oxides on GaN. A change of insulator within one group's values was 0.63 eV off, against 1.03 eV for predicting no change, but among the metal oxides alone it was hardly better than predicting no change. Barriers for electrons failed the same check (1.6 eV off, no better than no change), and oxynitrides, the interface's own dipole and the other properties are unchecked.", "properties": {"barrier for holes": {"bar": "missed, with an error in a change of 0.63 eV, where 0.5 was allowed and predicting no change gives 1.03", "least_change_taken_as_resolved": "0.65 eV"}}, "failed": {"barrier for electrons": "an error in a change of 1.63 eV, against a bar of 0.50 and 1.60 for predicting no change"}}, "known_limit": "Against 12 measured cases on GaN and SiC, ten of this method's conduction edges were within about 0.8 eV, as often high as low. MgO's was about 3 eV too low, and that of an oxide of Al and Ti 1.5 eV too high. So a change in the barrier for electrons between insulators was no better than predicting none.", "caveats": ["By our own rule, a cell is partly crystallised if its cations' strongest Bragg peak is over half a perfect crystal's. Glassy ones have 0.15 to 0.4 of it, and some lie between.", "The hybrid's gaps of these glasses can miss those of real films by about 2 eV either way. Silica's is 9.9 eV against a measured 8.9 (Afanas'ev and Stesmans, 2000), and MgO's barriers on GaN are 2.3 eV for holes and 0.1 for electrons, against a measured 1.2 and 2.8 (Supardan and colleagues, 2019)."], "quench_ps": 14.4, "partly_crystallised": false, "density_g_cm3": 2.634, "optical_permittivity_zz": 2.589, "gap_ev": {"r2scan": 4.645, "hse06": 5.718, "dielectric_dependent_pbe0": 7.819, "dielectric_dependent_pbe0_with_vibrations": 7.357}, "cations": {"Al": {"anions_around": 4.233, "median_bond_angstrom": 1.786}, "Be": {"anions_around": 3.433, "median_bond_angstrom": 1.599}}, "largest_force_left_ev_angstrom": 0.029, "structure_from_learned_potential": {"lattice_angstrom": [[11.279, 0.0, 0.0], [0.0, 11.279, 0.0], [0.0, 0.0, 11.279]], "sites_fractional": [["Be", 0.8397, 0.2823, 0.6702], ["O", 0.0572, 0.1482, 0.9656], ["O", 0.1061, 0.1737, 0.6093], ["Be", 0.1489, 0.4307, 0.3309], ["Al", 0.4315, 0.5245, 0.7333], ["O", 0.7553, 0.4088, 0.7044], ["O", 0.0298, 0.3859, 0.3739], ["O", 0.083, 0.898, 0.3895], ["O", 0.4212, 0.5474, 0.1897], ["O", 0.9187, 0.2888, 0.7959], ["Be", 0.7981, 0.8241, 0.8584], ["O", 0.2365, 0.4379, 0.2166], ["Be", 0.9733, 0.5567, 0.9986], ["Al", 0.0021, 0.0068, 0.3022], ["Al", 0.3337, 0.8124, 0.2953], ["O", 0.1625, 0.7296, 0.532], ["Be", 0.5534, 0.0858, 0.4453], ["Be", 0.4332, 0.1921, 0.2913], ["Be", 0.1763, 0.6499, 0.4191], ["O", 0.7251, 0.1991, 0.6539], ["Be", 0.0068, 0.1867, 0.5142], ["Be", 0.3857, 0.4117, 0.1592], ["O", 0.7936, 0.3677, 0.9919], ["O", 0.376, 0.4222, 0.827], ["Be", 0.6094, 0.1147, 0.224], ["Al", 0.1646, 0.0387, 0.6578], ["O", 0.4982, 0.6622, 0.7721], ["Al", 0.4575, 0.9642, 0.1106], ["Be", 0.0781, 0.0083, 0.8893], ["O", 0.0748, 0.2783, 0.1689], ["Al", 0.5684, 0.835, 0.3229], ["O", 0.6452, 0.6996, 0.0776], ["O", 0.2083, 0.5014, 0.4311], ["O", 0.4275, 0.8839, 0.4052], ["O", 0.9037, 0.7859, 0.7644], ["Al", 0.1572, 0.3758, 0.0901], ["O", 0.889, 0.7615, 0.5193], ["Be", 0.1694, 0.2938, 0.662], ["O", 0.8593, 0.9756, 0.3633], ["O", 0.6473, 0.4812, 0.181], ["O", 0.5728, 0.9416, 0.0066], ["Al", 0.8162, 0.8946, 0.4848], ["O", 0.918, 0.2871, 0.5566], ["O", 0.5851, 0.6776, 0.3169], ["O", 0.4727, 0.0888, 0.2027], ["O", 0.3632, 0.8014, 0.6368], ["O", 0.005, 0.15, 0.3843], ["O", 0.6, 0.2654, 0.8504], ["Be", 0.6433, 0.6779, 0.7902], ["Al", 0.9236, 0.6459, 0.4139], ["Be", 0.1667, 0.2231, 0.9179], ["O", 0.6618, 0.5128, 0.4715], ["O", 0.6673, 0.8179, 0.8275], ["Be", 0.1768, 0.5411, 0.6838], ["Al", 0.6785, 0.049, 0.6572], ["Al", 0.1795, 0.9419, 0.1066], ["O", 0.3017, 0.6786, 0.3572], ["Al", 0.4145, 0.9274, 0.5561], ["Al", 0.5727, 0.3436, 0.1507], ["Be", 0.728, 0.9783, 0.3254], ["O", 0.4014, 0.1527, 0.8784], ["O", 0.4644, 0.3752, 0.0449], ["O", 0.252, 0.2842, 0.0069], ["Be", 0.7367, 0.6202, 0.0088], ["O", 0.4554, 0.8308, 0.1965], ["O", 0.2085, 0.8301, 0.2087], ["O", 0.1984, 0.024, 0.813], ["Al", 0.8046, 0.2434, 0.091], ["Al", 0.8054, 0.4946, 0.1949], ["O", 0.8094, 0.9605, 0.6284], ["O", 0.4227, 0.4711, 0.4446], ["O", 0.7285, 0.6598, 0.6669], ["Al", 0.0091, 0.6734, 0.8182], ["Al", 0.9705, 0.8186, 0.0472], ["O", 0.4499, 0.3202, 0.2503], ["Al", 0.3888, 0.3097, 0.9269], ["Al", 0.6128, 0.3126, 0.6982], ["O", 0.4395, 0.1621, 0.4258], ["O", 0.8108, 0.5994, 0.3162], ["O", 0.0919, 0.4321, 0.6554], ["O", 0.5392, 0.446, 0.645], ["O", 0.7919, 0.1411, 0.955], ["O", 0.4914, 0.2118, 0.666], ["Be", 0.6831, 0.5995, 0.3697], ["Be", 0.6783, 0.1566, 0.8851], ["O", 0.5547, 0.009, 0.566], ["Be", 0.0916, 0.8461, 0.5139], ["O", 0.9613, 0.0217, 0.807], ["Al", 0.754, 0.5256, 0.5963], ["Al", 0.6851, 0.8531, 0.0717], ["O", 0.9362, 0.5261, 0.8286], ["Be", 0.4344, 0.7828, 0.7536], ["Be", 0.0414, 0.1504, 0.1167], ["Be", 0.8359, 0.738, 0.6489], ["O", 0.9797, 0.8484, 0.1962], ["Al", 0.3423, 0.5346, 0.3257], ["O", 0.0831, 0.9113, 0.9861], ["O", 0.0671, 0.448, 0.9832], ["Al", 0.0385, 0.3964, 0.8226], ["Al", 0.7925, 0.4495, 0.8618], ["O", 0.3186, 0.9748, 0.0342], ["Al", 0.965, 0.2643, 0.2801], ["Be", 0.0795, 0.8001, 0.2822], ["Al", 0.3752, 0.1939, 0.5645], ["O", 0.283, 0.3184, 0.578], ["O", 0.1112, 0.052, 0.1879], ["O", 0.0596, 0.9278, 0.6227], ["O", 0.156, 0.2912, 0.8032], ["Al", 0.3392, 0.0083, 0.8802], ["O", 0.8234, 0.8448, 0.9928], ["Be", 0.3071, 0.451, 0.5261], ["O", 0.0165, 0.6878, 0.9724], ["Al", 0.9975, 0.4151, 0.525], ["O", 0.3058, 0.5591, 0.6343], ["O", 0.8455, 0.3504, 0.2225], ["O", 0.6501, 0.0927, 0.3528], ["O", 0.4393, 0.9018, 0.8233], ["O", 0.6775, 0.8684, 0.4275], ["Be", 0.5107, 0.1621, 0.7953], ["O", 0.9069, 0.1457, 0.1664], ["O", 0.8545, 0.5769, 0.0723], ["O", 0.9012, 0.5364, 0.5307], ["Al", 0.5581, 0.6146, 0.1763], ["O", 0.6186, 0.0516, 0.8055], ["O", 0.6577, 0.2153, 0.1435], ["Al", 0.9234, 0.1545, 0.8766], ["Be", 0.5758, 0.9221, 0.8652], ["Be", 0.5368, 0.4761, 0.5103], ["O", 0.1422, 0.651, 0.7496], ["O", 0.0578, 0.6659, 0.3405], ["Be", 0.9404, 0.9386, 0.6994], ["Be", 0.2616, 0.706, 0.6206], ["O", 0.3112, 0.045, 0.5936], ["O", 0.7065, 0.581, 0.8833], ["O", 0.6692, 0.9166, 0.2128]]}, "structure_after_r2scan": {"lattice_angstrom": [[11.377, 0.066, 0.071], [0.066, 11.133, -0.019], [0.071, -0.019, 11.347]], "sites_fractional": [["Be", 0.8411, 0.2812, 0.6676], ["O", 0.0511, 0.1471, 0.9624], ["O", 0.1108, 0.1736, 0.6017], ["Be", 0.1577, 0.4317, 0.3199], ["Al", 0.4299, 0.5244, 0.7366], ["O", 0.7559, 0.4077, 0.7021], ["O", 0.0388, 0.3876, 0.37], ["O", 0.0865, 0.8944, 0.3919], ["O", 0.416, 0.5536, 0.1982], ["O", 0.9164, 0.2899, 0.7936], ["Be", 0.7982, 0.8265, 0.8618], ["O", 0.2301, 0.4323, 0.1988], ["Be", 0.9667, 0.554, 0.0057], ["Al", 0.0034, 0.0032, 0.3017], ["Al", 0.336, 0.8207, 0.2971], ["O", 0.1634, 0.7202, 0.5404], ["Be", 0.5597, 0.09, 0.4465], ["Be", 0.4323, 0.1947, 0.2967], ["Be", 0.1775, 0.6478, 0.4203], ["O", 0.7283, 0.1968, 0.6529], ["Be", 0.0098, 0.1838, 0.5108], ["Be", 0.3709, 0.4163, 0.1659], ["O", 0.7953, 0.3632, 0.993], ["O", 0.3728, 0.4225, 0.8287], ["Be", 0.6077, 0.1127, 0.2229], ["Al", 0.1677, 0.0402, 0.6588], ["O", 0.4987, 0.6621, 0.773], ["Al", 0.4534, 0.9671, 0.1096], ["Be", 0.0753, 0.009, 0.8905], ["O", 0.0666, 0.276, 0.1629], ["Al", 0.5696, 0.8399, 0.3199], ["O", 0.6413, 0.7009, 0.0775], ["O", 0.2249, 0.4997, 0.4183], ["O", 0.4322, 0.8951, 0.4011], ["O", 0.9033, 0.7869, 0.767], ["Al", 0.1499, 0.3699, 0.0812], ["O", 0.8896, 0.7601, 0.5199], ["Be", 0.1687, 0.2975, 0.6557], ["O", 0.8608, 0.9739, 0.3631], ["O", 0.6407, 0.4812, 0.1787], ["O", 0.5686, 0.9447, 0.0062], ["Al", 0.8153, 0.8929, 0.4833], ["O", 0.9198, 0.2843, 0.5539], ["O", 0.5812, 0.6788, 0.3182], ["O", 0.4704, 0.09, 0.2054], ["O", 0.3782, 0.7995, 0.6248], ["O", 0.006, 0.1489, 0.381], ["O", 0.6038, 0.2658, 0.8506], ["Be", 0.6436, 0.6752, 0.7942], ["Al", 0.9236, 0.6441, 0.4122], ["Be", 0.1605, 0.2177, 0.9063], ["O", 0.6654, 0.5212, 0.4775], ["O", 0.668, 0.8163, 0.8345], ["Be", 0.1743, 0.5485, 0.6757], ["Al", 0.6809, 0.0472, 0.6588], ["Al", 0.179, 0.9376, 0.1045], ["O", 0.3087, 0.6924, 0.3756], ["Al", 0.4227, 0.9327, 0.5528], ["Al", 0.5613, 0.3447, 0.1508], ["Be", 0.7313, 0.979, 0.3226], ["O", 0.4049, 0.153, 0.8795], ["O", 0.4501, 0.3752, 0.0498], ["O", 0.2428, 0.2754, 0.997], ["Be", 0.7306, 0.6146, 0.0106], ["O", 0.4557, 0.832, 0.1955], ["O", 0.2123, 0.8278, 0.2095], ["O", 0.198, 0.0306, 0.8153], ["Al", 0.8002, 0.2409, 0.0935], ["Al", 0.7975, 0.4933, 0.1981], ["O", 0.81, 0.9543, 0.6291], ["O", 0.4346, 0.4764, 0.4551], ["O", 0.7312, 0.6624, 0.6714], ["Al", 0.0017, 0.669, 0.8242], ["Al", 0.9673, 0.8204, 0.0502], ["O", 0.4434, 0.3246, 0.2561], ["Al", 0.3807, 0.3102, 0.9292], ["Al", 0.6164, 0.3124, 0.6998], ["O", 0.444, 0.164, 0.4299], ["O", 0.8084, 0.603, 0.3167], ["O", 0.0942, 0.4339, 0.6423], ["O", 0.5417, 0.4471, 0.6516], ["O", 0.7892, 0.1358, 0.9558], ["O", 0.4956, 0.2124, 0.6682], ["Be", 0.6828, 0.6076, 0.3746], ["Be", 0.6774, 0.1542, 0.8879], ["O", 0.5614, 0.0097, 0.5648], ["Be", 0.0948, 0.8423, 0.5171], ["O", 0.9613, 0.0215, 0.8061], ["Al", 0.7592, 0.528, 0.5989], ["Al", 0.6818, 0.8555, 0.0686], ["O", 0.9271, 0.5246, 0.825], ["Be", 0.4372, 0.7831, 0.7483], ["Be", 0.0351, 0.147, 0.1131], ["Be", 0.8349, 0.7438, 0.6514], ["O", 0.9843, 0.8457, 0.1989], ["Al", 0.3622, 0.5496, 0.343], ["O", 0.0822, 0.9087, 0.986], ["O", 0.059, 0.4459, 0.9794], ["Al", 0.037, 0.4024, 0.8179], ["Al", 0.7915, 0.4427, 0.8615], ["O", 0.3169, 0.9742, 0.0329], ["Al", 0.9642, 0.2651, 0.2792], ["Be", 0.0836, 0.7971, 0.2835], ["Al", 0.3809, 0.195, 0.569], ["O", 0.2877, 0.3196, 0.5789], ["O", 0.1081, 0.0491, 0.1846], ["O", 0.0648, 0.9268, 0.6249], ["O", 0.1506, 0.2926, 0.7956], ["Al", 0.3387, 0.01, 0.8799], ["O", 0.8224, 0.8494, 0.9955], ["Be", 0.3139, 0.4486, 0.5265], ["O", 0.0064, 0.6857, 0.9771], ["Al", 0.9983, 0.4122, 0.5194], ["O", 0.3086, 0.5619, 0.6315], ["O", 0.8405, 0.3492, 0.2293], ["O", 0.6518, 0.0945, 0.3502], ["O", 0.4385, 0.9023, 0.8196], ["O", 0.6804, 0.8662, 0.4225], ["Be", 0.5135, 0.1634, 0.7969], ["O", 0.9026, 0.1417, 0.1658], ["O", 0.8469, 0.5741, 0.0756], ["O", 0.9013, 0.5341, 0.5271], ["Al", 0.5533, 0.6184, 0.177], ["O", 0.619, 0.0499, 0.8055], ["O", 0.6516, 0.2169, 0.1428], ["Al", 0.9186, 0.1558, 0.8763], ["Be", 0.5736, 0.9218, 0.8656], ["Be", 0.5454, 0.4809, 0.5207], ["O", 0.1342, 0.6304, 0.7691], ["O", 0.0613, 0.6628, 0.3437], ["Be", 0.9442, 0.936, 0.7006], ["Be", 0.2873, 0.7026, 0.5914], ["O", 0.3166, 0.0459, 0.5987], ["O", 0.7017, 0.5749, 0.886], ["O", 0.6693, 0.9203, 0.2101]]}, "run_times": ["r²SCAN and HSE06 on the channel's crystal in our DFT code (8 atoms): 8 s on 16 vCPUs (Intel Xeon).", "melt, quench and vibrations of the glass with PET-MAD, 6 runs (135 atoms): 2,128 to 3,064 s each on 4 vCPUs (AMD EPYC).", "r²SCAN relaxation of the glass in our DFT code, 6 runs (135 atoms): 170 to 282 s each on 16 vCPUs (AMD EPYC, Intel Xeon).", "levels of the glass in our DFT code, once with HSE06 and twice with dielectric-dependent PBE0, 6 runs (135 atoms): 142 to 281 s each on 16 vCPUs (AMD EPYC, Intel Xeon).", "melt and quench of the insulator on the channel with PET-MAD, 10 runs (306 atoms): 1,136 to 3,053 s each on 16 vCPUs (AMD EPYC, Intel Xeon).", "r²SCAN relaxation of the stack in our DFT code, 10 runs (402 atoms): 158 to 465 s each on 16 vCPUs (Intel Xeon)."]}